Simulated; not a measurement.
{"formula": "Cs2Ce3Br8", "space_group": "P-1", "property": "Bader charges", "method": {"name": "r²SCAN+U (U = 1 eV on Ce), with Bader's analysis of the density", "program": "our DFT code", "known_error": "In our tests on over 100 crystals, our DFT code's and VASP's mean charges of an element differed by 0.01 e in the median, and by about 0.3 e at most, in perchlorates, where our DFT code's match a calculation with all the electrons."}, "notes": ["Sites are numbered by element in the order of the structure's list, and are given only where an element's atoms differ by 0.05 e or more.", "A Bader charge is not an oxidation state: in a salt it's usually smaller, and in an alloy it also counts how the atoms share the space.", "Our own script averages the atoms' charges, and gives any maximum of the density on a bond between two like atoms of a non-metal or metalloid to those atoms.", "The remaining notes are on the crystal's structure and ground state.", "An order of f orbitals can distort a crystal far more here than it really does.", "In our tests on UO₂, CeO₂ and CeF₃, the gap in r²SCAN+U was about 1 to 3 eV too narrow (against the measured gaps in Chen and Kaltsoyannis, J. Phys. Chem. C 126, 11426, 2022; Lukens et al., Chemical Science, 2023; and Itoh et al., Journal of Luminescence, 2009).", "r²SCAN+U can choose the wrong magnetic order, or give one to a crystal that really has none."], "caution": "The crystal's structure or ground state is in some doubt; see the notes after the results.", "values": {"mean_charges_e": {"Cs": 0.87, "Ce": 1.49, "Br": -0.78}, "charges_of_unlike_sites_e": {"Br1": -0.77, "Br2": -0.77, "Br3": -0.81, "Br4": -0.75}, "mean_basin_volumes_Å3": {"Cs": 39.6, "Ce": 25.2, "Br": 41.6}}, "structure": {"cell": {"a": 7.209, "b": 8.376, "c": 9.879, "alpha": 112.07, "beta": 100.36, "gamma": 93.47}, "sites": [["Cs", "2i", 0.1798, 0.736, 0.4818], ["Ce", "1a", 0, 0, 0], ["Ce", "2i", 0.4845, 0.2192, 0.9977], ["Br", "2i", 0.1118, 0.6573, 0.8129], ["Br", "2i", 0.1126, 0.1321, 0.7748], ["Br", "2i", 0.3828, 0.0922, 0.2358], ["Br", "2i", 0.4095, 0.5775, 0.1845]], "relaxed_in": "r²SCAN+U (U = 1 eV on Ce)", "starting_structure": "a calculated one from the Alexandria database"}, "ground_state": {"method": "r²SCAN+U", "program": "our DFT code", "energy_above_hull_meV_per_atom": 34, "magnetic_order": "ferromagnetic", "kind_of_order_is_decided_in_this_method": false}, "notes_on_the_results": {"notes": ["The basins leave out 9% of the cell, where the density is under 0.001 electrons per bohr³.", "The remaining notes are on the crystal's structure and ground state.", "The crystal's relaxation began in space group C2/m with 13 atoms in the primitive cell, and didn't keep that symmetry.", "The lowest calculated mixture of competing phases rests on the fitted energy of Ce, with which that metal's compounds are usually off by 0.1 eV for each of its atoms, and seldom by over 0.3. Alloys and other metal-rich compounds of Ce are left out in r²SCAN+U, and one of them might lower the mixture.", "The magnetic order is undecided, since the lowest states are too close to rank with confidence.", "The gap depends on the order: in r²SCAN+U and on the same k-points, another state, with opposed spins and no net moment, has a gap that is 0.05 eV wider."]}, "run_times": {"this_property": ["Our DFT code, r²SCAN+U single point with Bader charges (13 atoms, 96 k-points, spin-polarised): 2.4 min on 16 vCPUs (AMD EPYC)."]}}